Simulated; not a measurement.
{"material": "amorphous SiO₂/largely crystalline HfO₂ with an oxide layer of 50% Ga and 50% Ti", "family": "dipole layers between amorphous silica and largely crystalline hafnia", "design": {"dopant": "Ga", "codopant": "Ti", "share": 50}, "added_cations_1e14_per_cm2": {"Ga": 3.63, "Ti": 3.63}, "method": "Learned potentials made this structure. NEP89 quenched the two films, and PET-MAD relaxed them, and then, with every mass set to 25 u, melted the middle of the stack at 5000 K, held it at 3200 K for 4.5 ps, cooled it to 1400 K in 9 ps and then to 100 K, and relaxed it. r²SCAN at 500 eV (PAW, Γ point, dipole correction) then relaxed it for up to 12 steps, towards 0.12 eV/Å. Atoms tagged 0 stayed where the potentials put them, and those tagged 2 moved as one body. The undoped stacks' and crystalline oxides' values were calculated beforehand in the DFT code, with the same PAW files. A threshold shift is the vacuum step of a blank, which is the same stack with a layer of HfO₂, less this stack's.", "check_against_measurements": "This method missed its check: for six elements, differences between mean shifts were 0.32 V off, where 0.25 was allowed and predicting no change gives 0.44. That supports a large change's direction, and not its size. The other quantities are unchecked. No measured shift was compared for Ga. Measured with Ti alone, in other stacks: about +0.25 V for 1 nm of its oxide (Maeng et al., Applied Physics Letters 96, 082905, 2010).", "limits": "There is no silicon channel, gate metal or fixed charge, and the layer was put at the interface by hand. The potentials have no explicit long-range electrostatics. PET-MAD's energies favour large dipoles more than r²SCAN's do, so it probably exaggerates differences between layers. The slab's free faces can set its gap. The melt's height is fixed by an assumed volume for each oxide, which the added thickness mostly repeats.", "note": "This is one small glass. Its step scatters from glass to glass by 0.6 to 1.2 V, depending on the layer, so only the mean of many is a prediction. A state's shares are as the DFT code divides it among the atoms, and another division would give other shares.", "zero_of_the_shifts": "The blank only adds HfO₂ to HfO₂, which should shift nothing, yet its vacuum step lies 0.26 ± 0.05 V from that of the stack with no layer, for an unknown cause. So the zero of these shifts is unsure by about that much, and those from the blank were mostly more negative than the measured ones.", "threshold_shift_of_all_cells_V": {"mean": 0.102, "standard_error": 0.063, "cells": 127, "mean_from_the_stack_with_no_layer": 0.364}, "r2SCAN": {"vacuum_step_hafnia_less_silica_eV": -1.396, "slab_gap_eV": 2.751, "highest_filled_state_shares": {"O": 0.94, "Si": 0.0, "Hf": 0.06, "Ti": 0.0, "Ga": 0.0}, "lowest_empty_state_shares": {"O": 0.22, "Si": 0.01, "Hf": 0.02, "Ti": 0.75, "Ga": 0.0}, "threshold_shift_V": -0.279, "largest_force_left_eV_per_angstrom": 0.074, "dopants": {"Ga": {"effective_coordination_number": 3.9, "oxygen_bond_angstrom": 1.851, "share_of_its_oxygens_on_Si": 0.43, "share_of_its_oxygens_on_Hf": 0.5}, "Ti": {"effective_coordination_number": 4.46, "oxygen_bond_angstrom": 1.888, "share_of_its_oxygens_on_Si": 0.37, "share_of_its_oxygens_on_Hf": 0.63}}, "Si_O_Si_bridges": 40, "oxygens_on_one_Si": 17, "O_O_bonds": 0}, "structure_from_the_learned_potentials": {"cell_angstrom": [10.5, 10.5, 29.0], "elements": "O O O Si O O O Si Si Si O O O O Si O O O O O O O O O O Si Si O O O Si Si O Si O O Si O O O Si Si Si O Si O O Si O O O O O O O O Si O Si O O Si Si O Si O Si Si O Si O O O Hf O O Hf O O Hf O O O Hf O O Hf Hf Hf O O Hf Hf O O O Hf Hf O O O O O O O Hf O Hf Hf Hf O O O O O O O Hf O O Hf O O Hf O Hf O O O Hf Hf O Hf O O O O O O O O Hf Hf O O O Ti O O O O O Ga O Ga O Ga Ga Ti Ti O Ti O O O O", "tags": "1001110110101101100000101001101011100010000010100111001000101100001101112212211111121222211122112122221221111212122211112211211111112121122221211111111111111111111111", "positions_angstrom": [[6.687, 10.124, 12.738], [8.244, 7.063, 5.258], [1.873, 1.411, 7.077], [9.66, 6.282, 12.644], [0.578, 6.368, 11.885], [2.488, 6.551, 10.293], [1.326, 9.439, 7.347], [7.137, 5.887, 11.025], [9.657, 2.6, 9.691], [7.905, 9.722, 8.554], [6.461, 3.31, 13.79], [9.821, 8.393, 6.536], [7.258, 9.843, 10.032], [3.02, 6.837, 12.9], [4.308, 3.884, 6.467], [3.843, 3.011, 14.887], [5.118, 3.698, 10.577], [9.495, 9.501, 8.883], [7.973, 9.884, 5.343], [5.726, 4.216, 5.743], [7.394, 2.097, 5.611], [3.8, 10.243, 7.572], [1.822, 3.45, 12.725], [7.485, 3.846, 7.66], [7.349, 5.849, 9.426], [7.238, 3.66, 6.047], [0.405, 1.994, 6.827], [0.276, 2.506, 10.827], [0.96, 8.606, 15.921], [1.698, 5.361, 7.814], [4.776, 10.098, 15.724], [2.68, 9.256, 8.194], [2.57, 3.599, 10.218], [2.685, 10.085, 11.282], [2.267, 1.121, 11.534], [7.784, 0.582, 7.673], [1.443, 4.853, 6.283], [3.001, 4.612, 5.772], [6.517, 7.267, 13.808], [8.394, 4.509, 5.268], [8.338, 4.94, 8.518], [3.43, 1.327, 7.467], [1.965, 6.646, 8.753], [0.536, 7.417, 8.81], [5.233, 0.393, 12.806], [4.382, 4.26, 8.071], [9.291, 4.177, 9.563], [0.031, 8.687, 7.939], [7.431, 8.528, 7.515], [2.574, 9.775, 9.711], [0.998, 0.699, 14.319], [4.165, 9.973, 11.985], [0.649, 3.451, 6.19], [0.347, 5.81, 5.48], [7.104, 4.406, 11.747], [4.195, 2.248, 6.38], [9.213, 5.822, 5.795], [9.158, 5.789, 7.422], [5.733, 3.518, 12.158], [9.852, 1.128, 5.947], [0.181, 6.429, 17.261], [1.788, 2.679, 11.319], [8.248, 0.815, 6.119], [3.086, 7.684, 8.134], [8.273, 8.459, 6.1], [10.147, 2.132, 8.222], [1.944, 7.184, 11.698], [4.012, 3.42, 9.457], [3.798, 1.894, 8.939], [9.419, 3.222, 16.887], [1.807, 8.814, 11.854], [4.634, 4.694, 12.889], [9.133, 0.997, 21.466], [5.21, 9.833, 22.167], [6.717, 7.276, 17.947], [3.936, 2.691, 23.364], [5.409, 6.154, 21.854], [6.296, 4.936, 15.926], [9.032, 8.256, 20.756], [4.483, 4.187, 19.131], [1.933, 1.206, 16.984], [9.758, 5.794, 19.979], [3.433, 9.547, 19.18], [2.829, 7.716, 23.111], [6.75, 1.85, 16.172], [1.041, 4.367, 21.671], [5.303, 2.621, 21.824], [7.763, 0.954, 23.002], [0.371, 6.363, 21.654], [2.312, 5.085, 15.318], [0.546, 3.45, 17.05], [7.725, 0.255, 16.674], [2.589, 4.37, 22.973], [3.39, 9.671, 23.559], [8.755, 3.708, 21.143], [7.208, 6.678, 20.711], [10.47, 2.565, 21.931], [4.973, 0.303, 19.092], [6.008, 8.102, 22.656], [6.858, 5.941, 23.351], [3.795, 4.274, 21.328], [6.323, 4.339, 21.447], [3.345, 9.282, 15.527], [8.723, 9.475, 22.964], [1.134, 8.312, 22.201], [0.578, 5.022, 18.666], [4.666, 0.4, 17.108], [8.055, 8.587, 13.765], [7.878, 4.893, 19.748], [7.984, 7.576, 22.526], [9.028, 4.239, 18.104], [9.132, 2.624, 23.484], [6.207, 9.277, 15.797], [1.458, 2.7, 23.536], [1.559, 6.125, 23.415], [1.113, 0.708, 21.996], [5.826, 9.196, 20.233], [7.474, 8.478, 19.271], [5.456, 1.842, 12.106], [4.689, 6.142, 19.757], [10.22, 9.804, 21.402], [3.862, 7.744, 21.452], [8.872, 3.368, 15.444], [2.628, 7.137, 15.722], [6.146, 0.011, 23.742], [6.339, 6.903, 16.009], [0.29, 10.172, 19.516], [4.906, 2.28, 19.704], [4.479, 6.869, 15.023], [3.303, 7.572, 19.434], [2.602, 3.286, 16.533], [4.823, 0.508, 14.37], [7.895, 4.267, 22.849], [8.791, 10.073, 15.017], [6.426, 0.892, 21.437], [1.627, 6.561, 19.907], [9.285, 1.594, 17.396], [6.656, 2.706, 23.332], [9.288, 6.0, 22.861], [3.812, 0.894, 21.488], [4.014, 5.982, 23.373], [0.512, 1.268, 18.496], [2.688, 1.09, 23.135], [2.527, 4.359, 18.323], [8.377, 6.732, 11.687], [6.388, 4.366, 18.68], [7.974, 0.38, 11.43], [8.263, 7.449, 15.646], [8.986, 8.964, 17.727], [3.245, 7.071, 17.48], [5.733, 6.647, 11.412], [8.716, 1.785, 12.965], [9.84, 0.567, 13.719], [9.419, 4.841, 13.239], [3.003, 4.25, 13.759], [4.478, 3.336, 17.206], [8.352, 3.462, 13.679], [1.757, 10.311, 15.672], [9.832, 7.87, 16.564], [5.687, 3.266, 15.634], [6.96, 10.371, 18.461], [4.906, 6.574, 13.03], [9.19, 9.845, 12.325], [9.723, 7.536, 13.67], [8.433, 1.704, 10.25], [0.5, 2.713, 19.757]]}, "structure_after_r2SCAN": {"cell_angstrom": [10.5, 10.5, 29.0], "elements": "O O O Si O O O Si Si Si O O O O Si O O O O O O O O O O Si Si O O O Si Si O Si O O Si O O O Si Si Si O Si O O Si O O O O O O O O Si O Si O O Si Si O Si O Si Si O Si O O O Hf O O Hf O O Hf O O O Hf O O Hf Hf Hf O O Hf Hf O O O Hf Hf O O O O O O O Hf O Hf Hf Hf O O O O O O O Hf O O Hf O O Hf O Hf O O O Hf Hf O Hf O O O O O O O O Hf Hf O O O Ti O O O O O Ga O Ga O Ga Ga Ti Ti O Ti O O O O", "tags": "1001110110101101100000101001101011100010000010100111001000101100001101112212211111121222211122112122221221111212122211112211211111112121122221211111111111111111111111", "positions_angstrom": [[6.595, 10.022, 12.669], [8.244, 7.063, 5.258], [1.873, 1.411, 7.077], [9.582, 6.226, 12.649], [0.381, 6.398, 11.72], [2.447, 6.532, 10.3], [1.326, 9.439, 7.347], [7.028, 5.882, 11.03], [9.604, 2.571, 9.67], [7.905, 9.722, 8.554], [6.319, 3.208, 13.698], [9.821, 8.393, 6.536], [7.199, 9.811, 9.997], [2.766, 6.744, 12.899], [4.308, 3.884, 6.467], [3.655, 2.896, 14.749], [5.076, 3.68, 10.548], [9.495, 9.501, 8.883], [7.973, 9.884, 5.343], [5.726, 4.216, 5.743], [7.394, 2.097, 5.611], [3.8, 10.243, 7.572], [1.676, 3.449, 12.647], [7.485, 3.846, 7.66], [7.389, 5.868, 9.458], [7.238, 3.66, 6.047], [0.405, 1.994, 6.827], [0.223, 2.382, 10.788], [0.771, 8.51, 15.84], [1.698, 5.361, 7.814], [4.562, 10.002, 15.593], [2.68, 9.256, 8.194], [2.513, 3.57, 10.183], [2.613, 10.056, 11.263], [2.263, 1.104, 11.54], [7.784, 0.582, 7.673], [1.443, 4.853, 6.283], [3.001, 4.612, 5.772], [6.256, 7.242, 13.682], [8.394, 4.509, 5.268], [8.338, 4.94, 8.518], [3.43, 1.327, 7.467], [1.965, 6.646, 8.753], [0.536, 7.417, 8.81], [5.159, 0.314, 12.716], [4.382, 4.26, 8.071], [9.281, 4.159, 9.563], [0.031, 8.687, 7.939], [7.431, 8.528, 7.515], [2.501, 9.782, 9.693], [0.81, 0.628, 14.233], [4.098, 9.867, 11.915], [0.649, 3.451, 6.19], [0.347, 5.81, 5.48], [7.024, 4.395, 11.742], [4.195, 2.248, 6.38], [9.213, 5.822, 5.795], [9.158, 5.789, 7.422], [5.645, 3.458, 12.118], [9.852, 1.128, 5.947], [-0.141, 6.296, 17.065], [1.721, 2.635, 11.275], [8.248, 0.815, 6.119], [3.086, 7.684, 8.134], [8.273, 8.459, 6.1], [10.147, 2.132, 8.222], [1.784, 7.168, 11.649], [3.967, 3.417, 9.439], [3.798, 1.894, 8.939], [9.18, 3.048, 16.746], [1.701, 8.798, 11.816], [4.512, 4.651, 12.815], [8.782, 0.811, 21.295], [4.858, 9.648, 21.996], [6.491, 7.062, 17.81], [3.584, 2.505, 23.194], [5.057, 5.968, 21.683], [6.05, 4.816, 15.784], [8.696, 8.076, 20.585], [4.181, 4.019, 18.975], [1.704, 1.077, 16.862], [9.443, 5.618, 19.799], [3.142, 9.389, 19.012], [2.478, 7.531, 22.94], [6.528, 1.694, 16.078], [0.69, 4.181, 21.501], [4.951, 2.435, 21.653], [7.411, 0.768, 22.832], [0.02, 6.177, 21.483], [2.108, 4.986, 15.206], [0.294, 3.323, 16.872], [7.498, 0.074, 16.551], [2.237, 4.184, 22.803], [3.038, 9.486, 23.389], [8.412, 3.529, 20.976], [6.883, 6.489, 20.558], [10.119, 2.379, 21.76], [4.692, 0.139, 18.947], [5.657, 7.917, 22.485], [6.506, 5.756, 23.181], [3.444, 4.088, 21.158], [5.972, 4.154, 21.276], [3.153, 9.179, 15.319], [8.372, 9.289, 22.794], [0.783, 8.126, 22.031], [0.285, 4.893, 18.479], [4.38, 0.296, 16.972], [7.909, 8.419, 13.569], [7.565, 4.725, 19.568], [7.632, 7.39, 22.355], [8.757, 4.045, 17.959], [8.78, 2.438, 23.313], [5.958, 9.149, 15.734], [1.106, 2.514, 23.366], [1.208, 5.94, 23.244], [0.762, 0.522, 21.825], [5.518, 8.992, 20.061], [7.184, 8.317, 19.106], [5.406, 1.75, 11.99], [4.366, 5.974, 19.586], [9.869, 9.618, 21.232], [3.511, 7.558, 21.282], [8.626, 3.23, 15.312], [2.388, 7.039, 15.525], [5.795, -0.175, 23.571], [6.097, 6.78, 15.872], [-0.059, 9.98, 19.347], [4.576, 2.106, 19.546], [4.264, 6.757, 14.894], [2.986, 7.409, 19.258], [2.35, 3.147, 16.373], [4.701, 0.438, 14.262], [7.544, 4.082, 22.679], [8.594, 9.904, 14.883], [6.075, 0.707, 21.267], [1.305, 6.394, 19.724], [9.07, 1.418, 17.225], [6.305, 2.521, 23.162], [8.936, 5.814, 22.691], [3.461, 0.709, 21.318], [3.662, 5.796, 23.202], [0.27, 1.072, 18.357], [2.337, 0.904, 22.964], [2.242, 4.199, 18.158], [8.198, 6.769, 11.836], [6.089, 4.165, 18.513], [7.886, 0.375, 11.38], [7.99, 7.299, 15.437], [8.691, 8.802, 17.512], [2.967, 6.946, 17.298], [5.59, 6.59, 11.314], [8.571, 1.698, 12.872], [9.656, 0.443, 13.649], [9.356, 4.75, 13.151], [2.882, 4.209, 13.675], [4.216, 3.187, 17.06], [8.21, 3.4, 13.55], [1.57, 10.192, 15.555], [9.584, 7.748, 16.328], [5.474, 3.123, 15.557], [6.688, 10.21, 18.326], [4.699, 6.54, 12.921], [9.078, 9.755, 12.219], [9.701, 7.431, 13.734], [8.35, 1.697, 10.184], [0.187, 2.504, 19.606]]}, "run_times": ["melt and quench of 2 cells with the learned potential PET-MAD, 64 runs (166 atoms): 3,446 to 5,649 s each on 4 vCPUs (AMD EPYC).", "r²SCAN relaxation, 128 runs (166 atoms): 92 to 744 s each on 16 vCPUs (AMD EPYC, Intel Xeon).", "HSE06 single point, 4 runs (166 atoms): 446 to 1,304 s each on 16 vCPUs (AMD EPYC, Intel Xeon)."]}